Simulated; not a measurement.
{"formula": "Rb2TeCl6", "space_group": "Fm-3m", "property": "lattice thermal conductivity", "of": {"temperature_K": 600}, "method": {"name": "the phonons' Boltzmann equation with three-phonon, four-phonon and isotope scattering, and wave-like tunnelling between branches, on forces from r²SCAN+rVV10", "program": "The DFT code, phono3py 4.13 and FourPhonon 1.3, with our own scripts for the force constants", "known_error": "In our tests near 300 K, some in PBEsol, crystals that were too anharmonic for this method or had imaginary modes came out at 0.3 to 4 times the measured value."}, "notes": ["Wavevectors q are in the reciprocal axes of the conventional cell.", "The values leave out spin–orbit coupling.", "The remaining notes are on the crystal's structure and ground state.", "The gap of a halide in r²SCAN+rVV10 is typically 25 to 35% too narrow, by our tests.", "With spin–orbit coupling a gap in r²SCAN+rVV10 is usually too narrow, so it needn't be nearer the real one than the gap without."], "caution": "Some of these results are doubtful; see the notes after them.", "structure": {"cell": {"a": 10.145}, "sites": [["Rb", "8c", 0.25, 0.25, 0.25], ["Te", "4a", 0, 0, 0], ["Cl", "24e", 0.2507, 0, 0]], "relaxed_in": "r²SCAN+rVV10", "starting_structure": "a measured one from the Crystallography Open Database"}, "values": {"conductivity_W_per_m_K": null}, "ground_state": {"method": "r²SCAN+rVV10", "program": "dft", "energy_above_hull_meV_per_atom": 0, "magnetic_order": "none"}, "notes_on_the_results": {"notes": ["The conductivity isn't settled, since in displacements as large as thermal motion's at 600 K the cubic forces are 31.7% of the harmonic ones, and we trust force constants of the lattice at rest only up to 30%. The fitted force constants give no imaginary phonon.", "Its phonons' widths are on average 60.6% of their frequencies, counting none as over 100%, where we trust this perturbation theory only up to 8%. Without four-phonon scattering, whose calculated rates are unsure once they are so high, the mean width would be 30.2%. The solution itself came to 0.24 W/(m K), as a mean over directions. That and the figures below may be far off, and count as no values. In our tests, crystals that were too anharmonic mostly came out at 0.4 to 0.9 times their measured conductivities, but CuI at 4 times. The force constants were fitted to the forces in 56 randomly displaced supercells, with Born charges found by perturbation theory with r²SCAN.", "The heat capacity is 1.41 MJ/(m³ K). In displacements as large as classical thermal motion's, the cubic forces are 32% of the harmonic ones. The strongest bonds set that figure, which says little of a loosely held atom. Over all the modes, most of which carry little heat, the phonons' widths are on average 60.6% of their frequencies, and would be 30.2% without four-phonon scattering. Four-phonon collisions make 50% of the scattering of those that carry the heat.", "Half of the heat is carried by phonons below 68 cm⁻¹, and nine tenths below 282, in a spectrum that reaches 307 and whose widest gap runs from 147 to 228. Half is carried by free paths of over 0.25 nm, in modes that hold 8.3% of the heat capacity. Half is carried by phonons that are faster than 1.3 km/s, and half by those that live longer than 0.18 ps. These medians follow whichever modes still carry the heat, so more scattering can raise them.", "By frequency, in steps of 50 cm⁻¹ from zero, the shares of the heat are 42, 12, 11, 0, 19 and 15%, with 1% above 300. By branch, counted from the lowest at each wavevector, the first 6 carry 9, 16, 8, 3, 2 and 6%, and the other 21 together 56%.", "These are the 8 modes with the largest shares of the heat on this mesh of 1,331 wavevectors, each with its number of equivalent wavevectors, its frequency, speed and lifetime, and their joint share: branch 2 at q = (2/11, 2/11, 0), ×12, 16 cm⁻¹, 1.8 km/s, 1.2 ps, 1.7%; branch 2 at q = (3/11, 1/11, 1/11), ×24, 17 cm⁻¹, 1.6 km/s, 0.84 ps, 1.7%; branch 2 at q = (3/11, 3/11, 1/11), ×24, 23 cm⁻¹, 1.7 km/s, 0.54 ps, 1.1%; branch 2 at q = (1/11, 1/11, 1/11), ×8, 8 cm⁻¹, 1.6 km/s, 1.2 ps, 1.1%; branch 1 at q = (1/11, 1/11, 1/11), ×8, 8 cm⁻¹, 1.6 km/s, 1.2 ps, 1.1%; branch 27 at q = (8/11, 6/11, 2/11), ×48, 290 cm⁻¹, 2.0 km/s, 0.17 ps, 1.0%; branch 23 at q = (7/11, 5/11, 3/11), ×48, 236 cm⁻¹, 1.8 km/s, 0.23 ps, 1.0%; branch 23 at q = (8/11, 6/11, 2/11), ×48, 244 cm⁻¹, 1.7 km/s, 0.24 ps, 1.0%. The modes nearest Γ also stand for the longer waves that the mesh misses, so their shares, and those of the lowest frequencies, depend on the mesh. The four-phonon rates are sampled at random, so the lifetime and share of a mode that is scattered mostly that way can be far off.", "It would be 35% higher without four-phonon scattering, the same with one isotope of each element, and the same by relaxation times. Tunnelling between modes gives 81% of it, or 0.19 W/(m K), which is left out of the shares of the heat above. In grains of 100 nm, whose walls scatter every phonon, it is 0.24 W/(m K), or 100% as much. That includes 0.19 W/(m K) of tunnelling, which was calculated again with the walls' scattering added to the modes' widths. Of the heat in those grains, tunnelling aside, half is carried below 69 cm⁻¹ and nine tenths below 282, and the lowest three branches carry 32%. Tunnelling isn't calculated again for the mean values without four-phonon scattering and with one isotope of each element, but is held at 0.19 W/(m K).", "By the fitted force constants, the lowest optical mode at Γ is 14 cm⁻¹, with 100% of its kinetic energy on Cl; and the lowest mode of the waves that double the cell, at X, is 17 cm⁻¹, moving the atoms mostly across the wavevector, with 100% of its kinetic energy on Cl. Under 40 cm⁻¹ the fit can be off by tens of cm⁻¹, and can hide a weak instability. A mode can be low because its atoms are heavy, so these shares needn't show which atom is held most loosely.", "At 600 K its phonons are strongly damped. Heat then also shifts their frequencies, which is left out, and can change the value by a third or more.", "A separate calculation of its harmonic spectrum, by frozen waves, found no imaginary mode at its own wavevectors.", "The remaining notes are on the crystal's structure and ground state.", "Only estimates put some other structures of this formula higher, so one may still be lower. They rest on stored DFT results in the DFT code's r²SCAN, shifted by a fit to the scale of the DFT code's r²SCAN+rVV10. Only the shift depends on structures that a learned potential relaxed."]}, "run_times": {"this_property": ["Drawing of randomly displaced supercells: 1 s on 4 vCPUs (Intel Xeon).", "r²SCAN+rVV10 single point, 40 runs: from 11 s (27 atoms, 4 k-points) to 20 s (36 atoms, 4 k-points) on 4 vCPUs (AMD EPYC), summing to 10 min.", "r²SCAN+rVV10 single point, 20 runs: from 4 s (45 atoms, 4 k-points) to 14 s (45 atoms, 2×2×2 k-mesh) on 16 vCPUs (AMD EPYC), summing to 2.8 min.", "r²SCAN DFPT permittivity and Born charges with their ground state (9 atoms, 4×4×4 k-mesh, further k-points of its own for the field's response): 20 s on 4 vCPUs (AMD EPYC).", "phono3py and FourPhonon, phonon Boltzmann transport with three-phonon scattering and randomly sampled four-phonon processes, after a fit of force constants to given forces (9 atoms, 1,331 three-phonon q-points): 71 s on 16 vCPUs (AMD EPYC).", "Together these used 1.8 vCPU-hours."]}}